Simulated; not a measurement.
{"formula": "Ca2Ir5InSi2", "space_group": "P4/mbm", "property": "orbital make-up of the electronic states", "method": {"name": "r²SCAN, with Löwdin's projections of the states", "program": "our DFT code", "known_error": "In our tests on 61 crystals, our DFT code and VASP agreed within 0.05 eV on a centre and 1 point on a share nine times in ten, but another choice of orbitals often changes a share by 10 to 60% of itself, and typically moves a centre by 0.1 eV, or by 0.3 for an early metal's d and 0.7 for a metal's p."}, "notes": ["Our DFT code projects the states on free atoms' orbitals, made orthogonal by Löwdin's method, and our own script averages over energy, so counts and shares are approximate.", "A shell's centre is the mean energy of the middle 80% of its filled states, over all its element's atoms, and its marks are the means around their 10% and 90% points. Its count includes its share of the bonds, so a formally empty shell has one too.", "Energies are from the Fermi level, and states are counted down to −12 eV, or −17 for In 5s, In 5p and Si 3p. A shell may have gaps between its marks, so its centre is a mean and needn't be a level. Weight in a distant band can pull a mark far out, and the centre too.", "Densities of states are of both spins, and are converged to about 5%, except beside narrow peaks and in dips. Those at the Fermi level are averaged over about 0.1 eV, so beside a steep edge they take in its tail.", "The rest of the states lies in shells that aren't named, such as most elements' outer s, or in no orbital, as between the atoms. Most metals' empty p shells aren't projected on, so their neighbours' counts and shares take in part of that weight.", "The empty d shell of Ca is projected on for the shares, and not for the counts.", "The d shell of Ca is wide enough to take in part of the neighbours' states, so its weight at the Fermi level can be too high.", "These states are calculated without spin–orbit coupling, which would split In 5p and Ir 5d."], "values": {"filled_shells": {"Ir 5d": {"electrons_per_atom": 8.3, "centre_eV": -2.68, "lower_mark_eV": -5.2, "upper_mark_eV": -1.0}, "In 5s": {"electrons_per_atom": 1.2, "centre_eV": -6.47, "lower_mark_eV": -8.0, "upper_mark_eV": -3.5}, "In 5p": {"electrons_per_atom": 2.4, "centre_eV": -3.34, "lower_mark_eV": -6.7, "upper_mark_eV": -0.9}, "Si 3p": {"electrons_per_atom": 2.8, "centre_eV": -4.74, "lower_mark_eV": -7.0, "upper_mark_eV": -1.6}}, "states_at_the_fermi_level_per_eV_per_atom": 0.29, "mean_states_per_eV_per_atom_in_ranges_from_the_fermi_level": {"−1.5 to 0 eV": 0.75, "−0.3 to 0 eV": 0.36, "0 to 0.3 eV": 0.24, "0 to 1.5 eV": 0.29}, "shares_at_the_fermi_level_percent": {"Ir 5d": 58, "Ca 3d": 9, "Si 3p": 8, "In 5p": 8, "In 5s": 1, "the rest": 17}, "states_at_the_fermi_level_per_eV_per_atom_of_its_element": {"Ca 3d": 0.13, "Ir 5d": 0.34, "In 5s": 0.035, "In 5p": 0.22, "Si 3p": 0.12}}, "structure": {"cell": {"a": 9.883, "c": 3.404}, "sites": [["Ca", "4g", 0.1749, 0.6749, 0], ["Ir", "2c", 0, 0.5, 0.5], ["Ir", "8j", 0.0687, 0.2172, 0.5], ["In", "2a", 0, 0, 0], ["Si", "4g", 0.3759, 0.8759, 0]], "relaxed_in": "r²SCAN", "starting_structure": "a calculated one from the Alexandria database"}, "ground_state": {"method": "r²SCAN", "program": "our DFT code", "energy_above_hull_meV_per_atom": 86, "magnetic_order": "none"}, "notes_on_the_results": {"notes": ["Within 1.5 eV of the Fermi level the density of states, per eV and atom and averaged over about 0.1 eV, is highest (1.54) at the lower end of that range. Within 1.5 eV of the Fermi level it is lowest (0.20) at +0.35 eV."]}, "run_times": {"this_property": ["Our DFT code, r²SCAN single point with density of states, 2 runs (20 atoms, 160 k-points, 931-point k-mesh for the density of states): 50 to 87 s each on 16 vCPUs (Intel Xeon).", "Of these, the runs added for the analysis of the shells (methods run: r²SCAN) used 23 vCPU-minutes.", "Of these, the runs added for the analysis of the Fermi level (methods run: r²SCAN) used 13 vCPU-minutes.", "A calculation may also rest on runs that weren't added for it."]}}